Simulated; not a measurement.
{"formula": "Al(OH)2At·2H2O", "space_group": "C2/c", "property": "refractive index and optical absorption", "method": {"name": "r²SCAN with spin–orbit coupling, by independent particles, with the shift that would give HSE06's gap without the coupling, and without excitons, local fields or phonons", "program": "dft", "known_error": "In our tests it missed 15 measured gaps of compounds of Tl, Pb or Bi by 0.4 eV on average, mostly too low, and eight refractive indices were 4% too high."}, "notes": ["Each transition is smeared by 0.1 eV, which limits how well an onset is placed.", "Local fields would lower the index and the absorption most for light polarised perpendicular to its chains.", "The remaining notes are on the crystal's structure and ground state.", "Nearly all the compounds of At from which the hull is built are copies of like elements' compounds, so a missing competing phase is likelier than usual.", "Spin–orbit coupling, left out unless a result names it, is strong in At. In our r²SCAN tests it raised four astatides' formation energies by 0.2 eV per At atom, lowered KAtF₄'s by as much, and narrowed the astatides' gaps by up to 0.9 eV.", "The gap in r²SCAN+rVV10 is typically 20 to 30% too narrow, by our tests.", "With spin–orbit coupling a gap in r²SCAN+rVV10 is usually too narrow, so it needn't be nearer the real one than the gap without."], "structure": {"cell": {"a": 9.721, "b": 13.589, "c": 5.179, "beta": 121.34}, "sites": [["Al", "4e", 0, 0.0484, 0.25], ["O", "8f", 0.119, 0.0392, 0.6668], ["O", "8f", 0.1364, 0.1588, 0.2749], ["H", "8f", 0.0894, 0.2109, 0.1211], ["H", "8f", 0.2182, 0.0719, 0.8081], ["H", "8f", 0.2412, 0.1443, 0.3007], ["At", "4e", 0, 0.6439, 0.25]], "relaxed_in": "r²SCAN+rVV10", "starting_structure": "a guess, made by putting other elements into another crystal's structure, with its cell estimated from like compounds, by learned potentials and a fit to DFT's volumes"}, "values": {"refractive_index_at_long_wavelengths": 1.74, "electronic_permittivity": 3.01, "refractive_index_at_589_nm": 1.78, "refractive_index_at_589_nm_by_polarisation": {"along b": 1.75, "at 6° from c": 1.76, "nearly perpendicular to the bc plane": 1.82}, "birefringence_at_long_wavelengths": 0.066, "birefringence_at_589_nm": 0.07, "abbe_number": 24, "onset_of_direct_absorption_at_1_per_μm_eV": 3.9, "onset_above_band_gap_eV": 0.06, "onset_of_direct_absorption_at_10_per_μm_eV": 4.84, "direct_absorption_at_589_nm_per_μm": 0, "efficiency_of_an_ideal_solar_cell_0.5_μm_thick_by_direct_absorption_percent": 0.1}, "ground_state": {"method": "r²SCAN+rVV10", "program": "dft", "energy_above_hull_meV_per_atom": 0, "magnetic_order": "none"}, "notes_on_the_results": {"notes": ["Every transition is moved up by 0.50 eV, which without the coupling would make the least direct gap 4.59 eV, as in HSE06. The coupling narrows r²SCAN's least direct gap by 0.74 eV, to 3.35 eV, which the shift makes 3.85 eV. It narrows r²SCAN's band gap by 0.73 eV, and the same change turns the 4.57 eV in HSE06 into 3.84 eV.", "Some polarisation reaches 1 per μm at 3.87 eV, and at 4.12 eV all of them do, a spread of 0.25 eV. The first polarisation lies along b and the last nearly perpendicular to the bc plane, 90° apart.", "Up to 11 eV, the mean ε₂, smoothed by 0.1 eV, has a peak of 4.0 at 7.4 eV.", "Without the coupling, by the same functional and shift, absorption would reach 1 per μm at 4.63 eV, which is 0.06 eV above its band gap of 4.57 eV; the spread between polarisations would be 0.35 eV; the index at 589 nm would be 1.76; the Abbe number would be 28.8; a film's efficiency would be 0.0%."]}, "run_times": {"this_property": ["r²SCAN single point (24 atoms, 45 k-points): 17 s on 4 vCPUs (Intel Xeon).", "r²SCAN single point (24 atoms, 135 k-points): 15 s on 16 vCPUs (Intel Xeon).", "r²SCAN single point with band energies, 2 runs (24 atoms, 45 k-points): 6 s (bands at 40 k-points) and 10 s (bands at 94 k-points) on 16 vCPUs (AMD EPYC).", "HSE06 single point with band energies (24 atoms, 24 k-points, bands at 5 k-points): 17 s on 16 vCPUs (AMD EPYC).", "r²SCAN+SOC single point with band energies (24 atoms, 45 k-points, with a search for the band edges over many further k-points): 4.2 min on 16 vCPUs (Intel Xeon).", "r²SCAN+SOC single point with independent-particle optics (24 atoms, 45 k-points, 1,215-point k-mesh for the optics, 132 empty bands): 21 min on 32 vCPUs (Intel Xeon).", "r²SCAN single point with independent-particle optics (24 atoms, 45 k-points, 1,215-point k-mesh for the optics, 66 empty bands): 2.6 min on 16 vCPUs (Intel Xeon).", "r²SCAN single point with independent-particle optics (24 atoms, 60 k-points, 66 empty bands, k·p interpolation between the k-points): 17 min on 4 vCPUs (Intel Xeon).", "Together these used 14 vCPU-hours."]}}